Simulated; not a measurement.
{"formula": "Sc4SnSbTe2", "space_group": "P2/m", "property": "Mössbauer parameters", "of": {"nucleus": "121Sb"}, "method": {"name": "r²SCAN+rVV10", "program": "dft", "known_error": "In our tests its isomer shifts missed 16 measured ones by 0.5 mm/s on average, and its quadrupole couplings missed 83 measured ones of various elements, three of them Sb's, by 10% in the median."}, "notes": ["The parameters are for atoms at rest. Velocities are for the γ ray of 37.13 keV. The coupling is eQVzz, for the ground level's tabulated quadrupole moment Q of −543 mb (Stone, IAEA, INDC(NDS)-0833, 2021).", "The isomer shift is against InSb, from the density at the nucleus by a straight line that is fitted to the measured shifts of 16 sites. In our tests that line put InSb itself at +0.47 mm/s, and not at zero. How well it ranks similar crystals hasn't been tested.", "Spin–orbit coupling is left out, which can move the gradients at and beside Sn, Sb and Te. In our tests it moved some heavy elements' by next to nothing, and Bi's in Bi₂Se₃ by over half."], "caution": "Some of these results are doubtful; see the notes after them.", "values": {"sites": {"Sb": {"isomer_shift_mm_per_s": 1.5, "quadrupole_coupling_mm_per_s": -0.19, "Vzz_1e21_V_per_m2": 0.44, "asymmetry": 0.21, "Vzz_axis": "at 49° to its shortest bond (to Sc)"}}}, "structure": {"cell": {"a": 7.183, "b": 4.14, "c": 7.214, "beta": 109.28}, "sites": [["Sc", "2m", 0.2514, 0, 0.7631], ["Sc", "2n", 0.2433, 0.5, 0.2371], ["Sn", "1a", 0, 0, 0], ["Sb", "1e", 0.5, 0.5, 0], ["Te", "1f", 0, 0.5, 0.5], ["Te", "1g", 0.5, 0, 0.5]], "relaxed_in": "r²SCAN+rVV10", "starting_structure": "a calculated one from the Alexandria database"}, "ground_state": {"method": "r²SCAN+rVV10", "program": "dft", "energy_above_hull_meV_per_atom": 24, "magnetic_order": "none"}, "notes_on_the_results": {"notes": ["At Sb, a coarser mesh of k-points changes the quadrupole coupling by 0.02 mm/s.", "By Löwdin's projections, Sb's valence shell holds 1.59 s and 4.11 p electrons, of which the p orbital along the axis of Vzz holds 1.39 electrons, and the two across it 1.36 each on average. These counts move charge from anions to cations, so they compare only between sites with like neighbours, and to about 0.03 electron. In our tests an imbalance of under 0.2 electron followed the gradient poorly. In a few test crystals an s electron was worth about −19 mm/s of shift, and a p electron +1."]}, "run_times": {"this_property": ["r²SCAN+rVV10 single point with electric field gradients, 2 runs (8 atoms): 23 s (972 k-points) and 33 s (1,920 k-points) on 16 vCPUs (AMD EPYC).", "r²SCAN+rVV10 single point (8 atoms, 420 k-points): 17 s on 16 vCPUs (AMD EPYC).", "Together these used 19 vCPU-minutes."]}}